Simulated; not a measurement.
{"formula": "HfZrTiNi4As4", "space_group": "Pm", "property": "relaxed structure and formation energy", "method": {"name": "r²SCAN", "program": "dft", "known_error": "On compounds other than oxides and halides in our tests, it missed measured formation enthalpies by 0.06 eV per atom and volumes by 1.6% on average. Its competing phases and elements may have used any of our builds. Put on one zero, their energies agreed within 0.13 meV per atom in nine of ten, but about one magnetic run in fifty ended in another state."}, "notes": ["A learned potential took the relaxation's first steps, and DFT finished it. No distortion of lower symmetry was looked for, except any that an order of spins or orbitals brings, so the crystal may be unstable against one.", "The values with spin–orbit coupling rest on a further run, with no atom moved. All the others leave it out.", "The hull is built from a list of measured and predicted phases of these elements, in the same method. Most of those were relaxed by a learned potential and then loosely by DFT, which in a few left the potential's cell as it was.", "In our tests the cohesive energies of 22 transition metals missed by 0.4 eV per atom on average, and a compound carries its elements' errors in proportion.", "The states at the Fermi level are averaged over about 0.1 eV.", "A label such as Ni1 counts that element's sites, in the structure's order.", "Our list of phases has no other structure of this formula, so none was compared."], "values": {"formation_energy_eV_per_atom": -0.785, "energy_above_hull_meV_per_atom": 34, "cohesive_energy_eV_per_atom": 5.04, "band_gap_eV": 0.0, "states_at_fermi_level_per_eV_per_atom": 0.2, "unenhanced_sommerfeld_coefficient_mJ_per_K2_per_mol_of_atoms": 0.47, "density_g_per_cm3": 8.29, "volume_Å3_per_atom": 15.52, "magnetic_order": "none", "formation_energy_with_spin_orbit_eV_per_atom": -0.785, "band_gap_with_spin_orbit_eV": 0.0, "states_at_fermi_level_with_spin_orbit_per_eV_per_atom": 0.2, "dimensions_of_bonding": 3, "is_polar": true, "nearest_neighbours_Å": {"Ni–As": 2.31, "Zr–As": 2.61, "Ti–As": 2.65, "Hf–As": 2.7}, "neighbours": {"Hf": "5 As (2 at 2.70, 1 at 2.73 and 2 at 2.77 Å), 6 Ni at 2.76 to 3.04 Å, 2 Ti at 3.26 Å and 2 Zr at 3.33 and 3.40 Å [1 more As at 3.69 Å]", "Zr": "5 As (1 at 2.61, 2 at 2.66 and 2 at 2.76 Å), 6 Ni at 2.83 to 3.11 Å and 2 Hf at 3.33 and 3.40 Å [1 more As at 3.67 Å]", "Ti": "5 As (2 at 2.65, 1 at 2.68 and 2 at 2.70 Å), 6 Ni (3 at 2.72, 1 at 2.93 and 2 at 3.04 Å) and 2 Hf at 3.26 Å [1 more As at 3.37 Å]", "Ni1 and Ni2": "4 As at 2.31 to 2.43 Å, 2 Ni at 2.61 to 2.76 Å, 2 Ti at 2.72 to 3.04 Å, 1 Hf at 2.76 to 3.04 Å and 1 Zr at 2.83 to 3.11 Å [NiAs₄ tetrahedron, angles 95 to 116°]", "Ni3 and Ni4": "4 As at 2.38 to 2.53 Å, 2 Ni at 2.61 to 2.76 Å, 2 Hf at 2.83 to 2.91 Å, 2 Zr at 2.91 to 2.99 Å and 1 Ti at 2.72 to 2.93 Å [NiAs₄ tetrahedron, angles 97 to 120°]", "As1": "4 Ni (1 at 2.35, 2 at 2.38 and 1 at 2.43 Å), 2 Ti at 2.65 Å and 1 Hf at 2.73 Å", "As2": "4 Ni (1 at 2.31, 1 at 2.42 and 2 at 2.44 Å), 1 Zr at 2.61 Å and 2 Ti at 2.70 Å", "As3": "4 Ni (2 at 2.34, 1 at 2.42 and 1 at 2.53 Å), 2 Zr at 2.66 Å and 2 Hf at 2.77 Å", "As4": "4 Ni (2 at 2.33, 1 at 2.46 and 1 at 2.51 Å), 1 Ti at 2.68 Å, 2 Hf at 2.70 Å and 2 Zr at 2.76 Å"}, "shortest_distances_of_other_pairs_Å": {"Hf–Hf": 3.75, "Zr–Zr": 3.75, "Ti–Ti": 3.75}, "lowest_mixture_of_other_formulas": [{"formula": "Hf2TiNi4As4", "space_group": "Pm", "share_of_atoms": 0.5, "formation_energy_eV_per_atom": -0.787, "structure_is_from": "OQMD"}, {"formula": "Zr2Ni3As3", "space_group": "Pnma", "share_of_atoms": 0.364, "formation_energy_eV_per_atom": -0.861, "structure_is_from": "OQMD"}, {"formula": "TiNiAs", "space_group": "Pnma", "share_of_atoms": 0.136, "formation_energy_eV_per_atom": -0.826, "structure_is_from": "the Materials Project"}], "energy_above_that_mixture_meV_per_atom": 34}, "structure": {"cell": {"a": 6.399, "b": 3.75, "c": 7.114, "beta": 90.16}, "sites": [["Hf", "1a", 0, 0, 0], ["Zr", "1a", 0.4945, 0, 0.1448], ["Ti", "1b", 0.9495, 0.5, 0.6284], ["Ni", "1a", 0.0866, 0, 0.3802], ["Ni", "1a", 0.6064, 0, 0.7607], ["Ni", "1b", 0.3175, 0.5, 0.8753], ["Ni", "1b", 0.8354, 0.5, 0.2592], ["As", "1a", 0.2372, 0, 0.6824], ["As", "1a", 0.7178, 0, 0.4516], ["As", "1b", 0.21, 0.5, 0.2166], ["As", "1b", 0.705, 0.5, 0.9331]], "relaxed_in": "r²SCAN", "before_relaxation": {"source": "a calculated one from the Open Quantum Materials Database", "space_group": "Pm", "cell": {"a": 6.395, "b": 3.77, "c": 7.219, "beta": 90.42}, "sites": [["Hf", "1a", 0, 0, 0], ["Zr", "1a", 0.4937, 0, 0.1386], ["Ti", "1b", 0.9413, 0.5, 0.6281], ["Ni", "1a", 0.0829, 0, 0.3806], ["Ni", "1a", 0.6054, 0, 0.7564], ["Ni", "1b", 0.315, 0.5, 0.8733], ["Ni", "1b", 0.8324, 0.5, 0.2595], ["As", "1a", 0.231, 0, 0.6817], ["As", "1a", 0.708, 0, 0.4493], ["As", "1b", 0.2106, 0.5, 0.219], ["As", "1b", 0.7046, 0.5, 0.9312]]}}, "notes_on_the_results": {"notes": ["Through its 5 As, Hf shares edges with 2 Hf, 2 Zr, 2 Ti and 6 Ni, and corners with 4 Zr and 8 Ni. Through its 5 As, Zr shares edges with 2 Hf, 2 Zr and 6 Ni, and corners with 4 Hf, 4 Ti and 8 Ni. Through its 5 As, Ti shares edges with 2 Hf, 2 Ti and 6 Ni, and corners with 4 Zr and 8 Ni. Through its 4 As, each Ni shares edges with 1 to 2 Hf, 1 to 2 Zr, 1 to 2 Ti and 2 Ni, and corners with 0 to 3 Hf, 0 to 3 Zr, 0 to 3 Ti and 8 Ni (Ni–As–Ni 100 to 129°).", "The formation energy is relative to hcp Hf, ω-Zr (lower in r²SCAN than its usual form), ω-Ti (lower in r²SCAN than its usual form), ferromagnetic fcc Ni and black As (not its usual form).", "No lower state came from starting with parallel or opposed spins.", "It has no gap, as the valence and conduction bands overlap, by at least 0.31 eV.", "With spin–orbit coupling it has no gap, as the valence and conduction bands overlap by at least 0.31 eV. Without it there is none, as they overlap by at least 0.31 eV. The two overlaps come from different k-points, so a change in them needn't all be the coupling's."]}, "run_times": {"relaxation_and_ground_state": ["The learned potential PET-OMat, first guess at the structure, which DFT may not use (11 atoms): 11 s on 4 vCPUs (Intel Xeon).", "r²SCAN single point, 4 runs (11 atoms): from 20 s to 27 s (both of those: 192 k-points, light settings) on 4 vCPUs (AMD EPYC), summing to 99 s.", "r²SCAN single point, 8 runs: from 17 s (11 atoms, 192 k-points, spin-polarised, light settings) to 38 s (22 atoms, 96 k-points, spin-polarised, light settings) on 16 vCPUs, summing to 3.8 min.", "r²SCAN relaxation (11 atoms, 216 k-points, 6 steps): 28 s on 16 vCPUs (AMD EPYC).", "r²SCAN single point with band energies, 4 runs (11 atoms, 252 k-points): from 14 s (bands at 37 k-points) to 68 s (bands at 1,234 k-points) on 16 vCPUs, summing to 2.6 min.", "r²SCAN single point with density of states (11 atoms, 96 k-points, 768-point k-mesh for the density of states): 20 s on 16 vCPUs (AMD EPYC).", "r²SCAN+SOC single point with density of states (11 atoms, 96 k-points, 768-point k-mesh for the density of states): 72 s on 16 vCPUs (AMD EPYC).", "r²SCAN+SOC single point with band energies (11 atoms, 96 k-points, bands at 15 k-points): 29 s on 16 vCPUs (Intel Xeon).", "Together these used 2.5 vCPU-hours."]}}